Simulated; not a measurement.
{"formula": "BeSnP2", "space_group": "I-42d", "property": "point defect", "of": {"defect": "Sn on P's site"}, "method": {"name": "DD-RSH-CAM supercell at one k-point, with the atoms held where r²SCAN left them after a search in PBEsol, and corrected for its size", "program": "VASP 6.6.1, with our DFT code for the band gap and the permittivities, and pydefect 0.10.1 for the correction", "known_error": "This sort of defect wasn't checked systematically, but donors' levels deeper than 0.1 eV were 0.4 eV from measured ones on average, and anion vacancies' 0.2 eV."}, "notes": ["Charges from +3 to −1 were calculated, in a supercell of 48 atoms whose images lie 10.1 Å apart. There, at one mean-value k-point, away from Γ, VASP relaxed 15 defect structures with PBEsol, and then, with r²SCAN, the best at each charge that the defect held. A relaxation stops, often at its first step in the second functional, once it is predicted to gain under 4 meV more in the first or 8 meV in the second, and that gain is counted. One that runs out of steps may have up to 50 meV left. The size correction (after Kumagai and Oba) uses a static permittivity of 11.7 to 11.8 by axis.", "VASP then ran DD-RSH-CAM on four of the defect's structures and on the perfect cell, with the atoms held. Those are the states that were stable in r²SCAN or might become so, and the hybrid hasn't tested any other charge. The valence-band top is the perfect cell's highest level, moved by r²SCAN's step from its k-point to the true top, and the gap of 1.7 eV is DD-RSH-CAM's by our DFT code. These values leave out spin–orbit coupling, which narrows the ground state's gap by 0.03 eV. DD-RSH-CAM's share of exact exchange falls from 100% at short range to 10% at long range, which is the inverse of the crystal's electronic permittivity, and is half way between at 0.4 Å.", "Only the nearest neighbours are listed, so longer bonds may be left out.", "The remaining notes are on the crystal's structure and ground state.", "The gap in r²SCAN is typically 20 to 30% too narrow, by our tests."], "caution": "Some of these results are doubtful; see the notes after them.", "structure": {"cell": {"a": 5.408, "c": 10.874}, "sites": [["Be", "4a", 0, 0, 0], ["Sn", "4b", 0, 0, 0.5], ["P", "8d", 0.1986, 0.25, 0.125]], "relaxed_in": "r²SCAN", "starting_structure": "a calculated one from the Materials Project"}, "values": {"host_band_gap_eV": 1.7, "stable_charges": [1, 0, -1], "transition_levels": [{"charges": "+1/0", "above_valence_band_eV": 0.41, "below_conduction_band_eV": 1.28}, {"charges": "0/-1", "above_valence_band_eV": 0.93, "below_conduction_band_eV": 0.77}]}, "ground_state": {"method": "r²SCAN", "program": "our DFT code", "energy_above_hull_meV_per_atom": 5, "magnetic_order": "none"}, "notes_on_the_results": {"notes": ["As the Fermi level rises through the gap, the defect's charge goes from +1 to 0, then −1. (+1/0) lies 0.41 eV above the valence-band top and 1.28 eV below the conduction-band bottom. (0/−1) lies 0.93 eV above the valence-band top and 0.77 eV below the conduction-band bottom.", "Counting from the valence-band top, the study from r²SCAN's energies, in HSE06's gap of 1.6 eV, has (+1/0) at 0.35 eV; (0/−1) at 0.91 eV. That puts (+1/0) 1.29 eV and (0/−1) 0.73 eV below HSE06's conduction-band bottom.", "At a charge of −1, it has 2 Be at 2.37 Å and 2 Sn at 2.70 Å, where P had 2 Be at 2.20 Å and 2 Sn at 2.52 Å. At a charge of 0, with one unpaired electron and 41% of the atoms' spin on one Sn, it has 2 Be at 2.42 to 2.50 Å and 2 Sn at 2.74 Å, where P had 2 Be at 2.20 Å and 2 Sn at 2.52 Å. At a charge of +1, it has 2 Be at 2.43 to 2.73 Å and 2 Sn at 2.74 to 2.78 Å, where P had 2 Be at 2.20 Å and 2 Sn at 2.52 Å.", "Not every starting structure settled in the search for a distortion that traps a hole at a charge of −1, so a lower state at a charge of 0 may have been missed."]}, "run_times": {"this_property": ["Our DFT code, r²SCAN DFPT permittivity and Born charges with their ground state (8 atoms, 147 k-points, 8×8×8 k-mesh for the density and further k-points of its own for the field's response): 21 s on 16 vCPUs (AMD EPYC).", "Our DFT code, RPA@r²SCAN dielectric matrix at one q-point with its ground state (8 atoms, 4 k-points, 663 empty bands, 150 eV screening cutoff): 6 s on 16 vCPUs (AMD EPYC).", "Our DFT code, DD-RSH-CAM single point (8 atoms, 5×5×5 k-mesh): 25 s on 16 vCPUs (Intel Xeon).", "Our DFT code, DD-RSH-CAM's screened stand-in single point with band energies (8 atoms, 5×5×5 k-mesh, bands at 3 k-points): 56 s on 16 vCPUs (AMD EPYC).", "Our DFT code, r²SCAN single point (8 atoms, 75 k-points): 6 s on 4 vCPUs (Intel Xeon Platinum 8488C).", "Our DFT code, HSE06 single point with band energies (8 atoms, 5×5×5 k-mesh, bands at 3 k-points): 62 s on 16 vCPUs (AMD EPYC).", "Our DFT code, r²SCAN single point with band energies (8 atoms, 147 k-points, bands at 4 k-points): 7 s on 4 vCPUs (AMD EPYC).", "Our DFT code, r²SCAN DFPT Γ-point phonons, permittivity and Born charges with their ground state (8 atoms, 147 k-points, 8×8×8 k-mesh for the density and further k-points of its own for the field's response): 29 s on 16 vCPUs (AMD EPYC).", "pydefect, finite-size charge corrections, 19 runs: 2 to 3 s each on 4 vCPUs, summing to 44 s.", "Its runs, timed or not, include those on the perfect crystal, and the semilocal search for the defect's structures."]}}